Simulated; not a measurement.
{"formula": "IrB", "space_group": "Cmcm", "property": "electric field gradients and quadrupole couplings", "method": {"name": "r²SCAN", "program": "dft", "known_error": "These runs use's own PAW data, which differ from the ground state's."}, "notes": ["The gradients are for atoms at rest. Vzz is the tensor's principal value of largest size. A coupling is the size of eQVzz/h, for the isotope's tabulated quadrupole moment Q (Stone, IAEA, INDC(NDS)-0833, 2021).", "Spin–orbit coupling is left out, which can move the gradients at and beside Ir. In our tests it moved some heavy elements' by next to nothing, and Bi's in Bi₂Se₃ by over half."], "caution": "Some of these results are doubtful; see the notes after them.", "values": {"sites": {"Ir": {"Vzz_1e21_V_per_m2": 41.3, "asymmetry": 0.06, "Vzz_axis": "along b (towards a neighbouring B)", "isotope": "191Ir", "quadrupole_coupling_size_MHz": 815, "highest_NQR_line_MHz": 408}, "B": {"Vzz_1e21_V_per_m2": 0.34, "asymmetry": 0.77, "isotope": "11B", "quadrupole_coupling_size_MHz": 0.338, "highest_NQR_line_MHz": 0.185}}}, "structure": {"cell": {"a": 3.984, "b": 5.853, "c": 3.944}, "sites": [["Ir", "4c", 0, 0.2466, 0.25], ["B", "4c", 0, 0.6057, 0.25]], "relaxed_in": "r²SCAN", "starting_structure": "a guess, made by putting other elements into another crystal's structure, and relaxing or resizing it with learned potentials"}, "ground_state": {"method": "r²SCAN", "program": "dft", "energy_above_hull_meV_per_atom": 0, "magnetic_order": "none"}, "notes_on_the_results": {"notes": ["By Löwdin's projections in the DFT code, Ir's d orbitals hold 7.83 electrons, and dxy + dx²−y² − (dxz + dyz)/2 − dz² is −0.18, with z along the axis of Vzz. These counts move charge from anions to cations, so they compare only between sites with like neighbours, and to about 0.03 electron. A positive imbalance makes Vzz more positive, but uneven p orbitals, which aren't counted, often outweigh it.", "The gradient at Ir is less sure than the known error says.", "At B, a coarser mesh of k-points may change the gradient by up to a quarter, or by 0.04 × 10²¹ V/m² where it is small.", "The remaining notes are on the crystal's structure and ground state.", "The crystal's relaxation began in space group Pnma with 8 atoms in the primitive cell, and ended within 0.03 Å of the higher symmetry of space group Cmcm.", "Learned potentials relaxed some other structures of this formula and put them higher, and DFT didn't calculate them, so one may still be lower."]}, "run_times": {"this_property": ["r²SCAN single point with electric field gradients (4 atoms, 21,952 k-points): 2.5 min on 4 vCPUs (Intel Xeon).", "r²SCAN single point with electric field gradients on a coarser k-mesh as a check (4 atoms, 8,400 k-points): 32 s on 4 vCPUs (Intel Xeon).", "r²SCAN single point (4 atoms, 4,608 k-points): 20 s on 4 vCPUs (AMD EPYC).", "Together these used 13 vCPU-minutes."]}}